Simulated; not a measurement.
{"formula": "Ag2Co3(P2O7)2", "space_group": "P-1", "property": "surface energy and band edges", "of": {"face": "(0 0 1)", "termination": "Ag, with O at 0.49 Å and P at 1.77 Å beneath it as cut"}, "method": {"name": "r²SCAN+U (U = 2.3 eV on Co) on a slab", "program": "dft"}, "notes": ["The cut isn't flat, but goes round some atoms.", "In the slab, the orbitals that have a U started from the crystal's own filling. The free atoms were slightly shaken. The outer ions' other fillings weren't searched, and one may lie lower.", "The slab is bare and stoichiometric. A learned potential (PET-OMat) chose its cut and starting positions, from which r²SCAN+U relaxed it.", "The remaining notes are on the crystal's structure and ground state.", "In our tests on oxides, the gap in r²SCAN with a U missed measured ones by 0.5 eV on average, and was about as often too wide as too narrow.", "r²SCAN+U can choose the wrong magnetic order, or give one to a crystal that really has none."], "caution": "Some of these results are doubtful; see the notes after them.", "values": {"surface_energy_J_per_m2": null, "ionisation_energy_eV": null, "electron_affinity_eV": null}, "structure": {"cell": {"a": 5.326, "b": 6.421, "c": 16.422, "alpha": 81.02, "beta": 81.14, "gamma": 72.78}, "sites": [["Ag", "2i", 0.1067, 0.2689, 0.4767], ["Ag", "2i", 0.4052, 0.7309, 0.6315], ["Co", "2i", 0.0263, 0.6393, 0.3011], ["Co", "2i", 0.2015, 0.2824, 0.0872], ["Co", "2i", 0.2336, 0.9581, 0.841], ["P", "2i", 0.1791, 0.1031, 0.2793], ["P", "2i", 0.2932, 0.7818, 0.0418], ["P", "2i", 0.3622, 0.4261, 0.8248], ["P", "2i", 0.4217, 0.761, 0.4138], ["O", "2i", 0.0175, 0.0239, 0.727], ["O", "2i", 0.0397, 0.3073, 0.3226], ["O", "2i", 0.1192, 0.9855, 0.0809], ["O", "2i", 0.1588, 0.6029, 0.0499], ["O", "2i", 0.1742, 0.6494, 0.8438], ["O", "2i", 0.2134, 0.2849, 0.7959], ["O", "2i", 0.2816, 0.3463, 0.593], ["O", "2i", 0.2605, 0.613, 0.3977], ["O", "2i", 0.3066, 0.8678, 0.4927], ["O", "2i", 0.351, 0.1411, 0.1988], ["O", "2i", 0.3957, 0.5519, 0.2317], ["O", "2i", 0.3957, 0.9577, 0.3383], ["O", "2i", 0.4098, 0.8417, 0.9531], ["O", "2i", 0.4427, 0.3009, 0.9131]], "relaxed_in": "r²SCAN+U (U = 2.3 eV on Co)", "starting_structure": "a measured one from the Crystallography Open Database", "slab": {"atoms": 46, "thickness_A": 16.1, "surface_cell": {"a": 5.33, "b": 6.42, "gamma": 72.8}}}, "ground_state": {"method": "r²SCAN+U", "program": "dft", "energy_above_hull_meV_per_atom": 0, "magnetic_order": "antiferromagnetic", "kind_of_order_is_decided_in_this_method": false}, "notes_on_the_results": {"notes": ["Those differ slightly, which adds to the error of any difference between the runs, and can by itself fail a check.", "The slab, or the cell that it's set against, may not have kept the crystal's state of spins and orbitals. So its figures are unreliable, and none is given as a value.", "The cut breaks 24.5 Ag–O (2.39 to 2.66 Å) bonds per nm², besides 6.1 Ag–O (2.92 Å) contacts, for the two new faces together.", "The remaining notes are on the crystal's structure and ground state.", "The magnetic order is undecided, since the lowest states are too close to rank with confidence."], "on_the_method": {"known_error": "None applies, since it gives no value."}}, "run_times": {"this_property": ["The learned potential PET-OMat, first guess at the structure, which DFT may not use (46 atoms): 22 s on 4 vCPUs (AMD EPYC).", "The learned potential PET-OMat, screening and relaxations of candidate slabs, 4 runs: from 5.1 min (at most 96 atoms, 1 face) to 30 min (at most 200 atoms, 10 faces) on 16 vCPUs (AMD EPYC), summing to 49 min.", "r²SCAN+U relaxation in a fixed cell, 9 runs (spin-polarised): from 1.9 min (46 atoms, 12 k-points, cell with vacuum, 7 steps) to 20 min (138 atoms, 4 k-points, cell with vacuum, 16 steps) on 16 vCPUs (AMD EPYC), summing to 48 min.", "r²SCAN+U single point, 10 runs (spin-polarised): from 31 s (46 atoms, 6 k-points, cell with vacuum) to 3.5 min (138 atoms, 8 k-points, cell with vacuum) on 16 vCPUs (AMD EPYC), summing to 15 min.", "r²SCAN+U single point with band energies, 3 runs (spin-polarised): from 42 s (46 atoms, 16 k-points, bands at 1 k-point) to 7.7 min (138 atoms, 8 k-points, bands at 14 k-points, cell with vacuum) on 16 vCPUs (AMD EPYC), summing to 14 min.", "HSE06 single point (46 atoms, 16 k-points, spin-polarised): 2.8 min on 32 vCPUs (AMD EPYC).", "HSE06 single point (46 atoms, 6 k-points, spin-polarised, cell with vacuum): 46 min on 16 vCPUs (AMD EPYC).", "Together these used 47 vCPU-hours.", "These runs were for 4 cuts of its faces together."]}}